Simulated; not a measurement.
{"material": "amorphous SiO₂/largely crystalline HfO₂ with an oxide layer of Zr, at 3.6×10¹⁴ cations/cm²", "family": "thinner and thicker dipole layers between amorphous silica and largely crystalline hafnia", "design": {"dopant": "Zr", "codopant": null, "share": 50, "cations": 4}, "added_cations_1e14_per_cm2": {"Zr": 3.63}, "method": "Learned potentials made this structure. NEP89 quenched the two films, and PET-MAD relaxed them, and then, with every mass set to 25 u, melted the middle of the stack at 5000 K, held it at 3200 K for 4.5 ps, cooled it to 1400 K in 9 ps and then to 100 K, and relaxed it. r²SCAN at 500 eV (PAW, Γ point, dipole correction) then relaxed it for up to 12 steps, towards 0.12 eV/Å. Atoms tagged 0 stayed where the potentials put them, and those tagged 2 moved as one body. The undoped stacks' and crystalline oxides' values were calculated beforehand in the DFT code, with the same PAW files. A threshold shift is the vacuum step of a blank, which is the same stack with a layer of HfO₂, less this stack's. The blank's layer has as many cations as this one. What HSE06 adds to the blank is taken from a blank with eight. No cell was tested for whether bonds still join the silica to the hafnia.", "check_against_measurements": "At this dose the method failed its check. With La, Al and Y, mean shifts from the blank were 0.165 V off, where predicting no shift gives 0.166, though the three came out in the measured order. From the stack with no layer, which wasn't the check's zero, they were 0.05 V off. The measured values were interpolated or scaled from other doses, and the other elements and quantities are unchecked at this one. No measured shift was compared for Zr.", "limits": "There is no silicon channel, gate metal or fixed charge, and the layer was put at the interface by hand. The potentials have no explicit long-range electrostatics. PET-MAD's energies favour large dipoles more than r²SCAN's do, so it probably exaggerates differences between layers. The slab's free faces can set its gap. The melt's height is fixed by an assumed volume for each oxide, which the added thickness mostly repeats.", "note": "This is one small glass. Its step scatters from glass to glass by 0.6 to 1.2 V, depending on the layer, so only the mean of many is a prediction. A state's shares are as the DFT code divides it among the atoms, and another division would give other shares.", "zero_of_the_shifts": "The blank only adds HfO₂ to HfO₂, which should shift nothing, yet its vacuum step lies 0.21 ± 0.05 V from that of the stack with no layer, for an unknown cause. So the zero of these shifts is unsure by about that much, and those from the blank were mostly more negative than the measured ones. This layer's mean shift is negative from the blank and positive from the stack with no layer, so the calculation doesn't show which way it moves a threshold.", "threshold_shift_of_all_cells_V": {"mean": -0.005, "standard_error": 0.066, "cells": 126, "mean_from_the_stack_with_no_layer": 0.207}, "r2SCAN": {"vacuum_step_hafnia_less_silica_eV": -1.878, "slab_gap_eV": 4.239, "highest_filled_state_shares": {"O": 0.94, "Si": 0.03, "Hf": 0.0, "Zr": 0.03}, "lowest_empty_state_shares": {"O": 0.35, "Si": 0.0, "Hf": 0.31, "Zr": 0.33}, "threshold_shift_V": 1.215, "largest_force_left_eV_per_angstrom": 2.216, "dopants": {"Zr": {"effective_coordination_number": 5.19, "oxygen_bond_angstrom": 2.081, "share_of_its_oxygens_on_Si": 0.39, "share_of_its_oxygens_on_Hf": 0.67}}, "Si_O_Si_bridges": 41, "oxygens_on_one_Si": 14, "O_O_bonds": 0}, "structure_from_the_learned_potentials": {"cell_angstrom": [10.5, 10.5, 28.0], "elements": "O Si Si O Si Si O O O O O O O O Si Si O Si O O Si O Si O O O O O O O O O Si Si Si Si O Si O O O O O O O O O Si Si Si O O Si O Si Si Si O O Si O Si O O O O O O O O Si O O O O Hf O Hf Hf O O Hf O O Hf O O O O O O O O O Hf O O O O Hf Hf O Hf Hf Hf O O Hf O Hf O O Hf Hf Hf O Hf O Hf Hf O Hf O O O O O O O O O O O O Hf O O Hf O O Hf Hf O O O O O O Zr Zr Zr O Zr O O O", "tags": "001111010100100111101010100001111000001110011111100001000101111000001001212112212111211222221112121212211222212222211212111111122121111222211212111111111111", "positions_angstrom": [[3.792, 8.636, 7.729], [7.759, 6.128, 5.996], [10.004, 1.188, 9.575], [7.511, 0.437, 12.709], [0.421, 8.624, 9.121], [3.2, 8.996, 10.591], [2.529, 9.743, 5.8], [3.891, 5.3, 9.915], [0.84, 8.974, 7.604], [9.847, 7.344, 9.166], [9.82, 1.981, 8.132], [0.315, 0.647, 6.112], [1.792, 8.318, 9.985], [5.934, 2.507, 5.706], [5.158, 8.145, 8.471], [7.476, 1.422, 11.442], [6.585, 5.407, 11.049], [3.19, 1.175, 9.097], [7.734, 3.852, 15.514], [5.305, 6.587, 8.088], [2.276, 4.939, 15.677], [7.894, 6.068, 7.607], [2.655, 5.211, 11.01], [7.062, 10.428, 5.66], [6.579, 3.307, 9.422], [6.581, 5.103, 5.548], [7.075, 1.338, 7.858], [5.059, 8.904, 5.423], [7.426, 7.683, 5.587], [4.655, 8.412, 10.0], [3.2, 8.826, 12.185], [6.151, 1.082, 10.527], [7.417, 4.149, 10.518], [0.003, 4.905, 6.135], [1.467, 10.311, 6.885], [2.9, 5.617, 5.929], [6.392, 8.9, 7.728], [5.436, 4.038, 6.014], [2.559, 3.748, 11.829], [6.615, 7.694, 12.385], [8.626, 1.152, 10.357], [0.161, 3.307, 5.982], [8.515, 2.015, 5.809], [1.95, 6.371, 11.918], [6.382, 5.35, 13.678], [0.497, 2.076, 10.536], [2.836, 2.638, 9.588], [6.013, 6.188, 12.335], [6.077, 1.791, 9.053], [7.073, 1.446, 6.24], [10.377, 5.223, 7.734], [4.625, 1.343, 8.438], [3.629, 8.592, 6.094], [8.72, 4.872, 9.807], [6.535, 8.962, 6.089], [9.963, 1.967, 6.512], [4.356, 5.309, 8.353], [2.282, 6.304, 16.664], [9.2, 5.596, 5.414], [1.661, 3.186, 10.533], [3.14, 0.073, 10.253], [5.182, 2.0, 16.735], [10.379, 10.099, 9.585], [1.372, 5.433, 5.461], [4.016, 4.548, 5.342], [2.956, 5.472, 7.555], [5.168, 4.098, 7.629], [2.117, 0.875, 7.959], [4.402, 6.215, 12.286], [3.246, 7.139, 5.522], [9.157, 5.873, 8.587], [7.639, 3.05, 11.735], [4.311, 7.46, 22.658], [4.688, 2.574, 15.336], [0.814, 10.274, 22.613], [4.368, 7.808, 17.01], [4.21, 6.479, 18.6], [0.813, 3.655, 21.123], [4.314, 8.906, 21.136], [7.896, 9.136, 18.899], [6.065, 5.07, 20.641], [2.575, 5.182, 18.586], [2.099, 1.06, 16.835], [3.556, 5.137, 14.727], [4.312, 3.654, 21.125], [6.1, 8.833, 17.129], [1.307, 7.472, 14.284], [6.065, 10.32, 20.651], [0.812, 5.02, 22.598], [7.811, 10.274, 22.612], [7.815, 5.021, 22.598], [2.563, 5.068, 20.642], [7.747, 6.388, 18.345], [9.725, 3.909, 17.098], [2.573, 10.463, 18.419], [7.81, 2.216, 22.654], [0.727, 6.463, 18.69], [7.81, 7.461, 22.656], [4.464, 1.164, 17.947], [6.062, 6.316, 22.228], [7.791, 8.998, 13.219], [4.311, 2.214, 22.656], [0.813, 8.908, 21.138], [0.846, 7.85, 17.25], [6.166, 10.375, 18.493], [2.564, 2.54, 20.841], [9.563, 7.793, 20.846], [7.813, 8.907, 21.137], [9.562, 10.32, 20.656], [7.976, 7.982, 16.998], [6.062, 7.793, 20.845], [2.562, 10.321, 20.653], [9.562, 6.315, 22.228], [9.561, 1.073, 22.237], [2.562, 6.316, 22.228], [0.858, 9.14, 18.929], [9.504, 5.317, 18.552], [0.813, 2.216, 22.652], [9.599, 0.024, 18.561], [6.062, 1.069, 22.235], [7.865, 3.909, 18.942], [9.407, 4.974, 15.205], [2.586, 8.862, 17.086], [5.653, 5.984, 16.59], [5.922, 3.418, 17.294], [4.215, 4.001, 19.067], [9.538, 8.604, 12.463], [9.562, 2.541, 20.842], [4.317, 10.272, 22.61], [9.696, 9.065, 17.046], [4.314, 5.02, 22.598], [2.455, 3.868, 16.929], [0.879, 3.902, 19.019], [9.641, 1.405, 16.983], [0.881, 2.446, 17.447], [9.563, 5.068, 20.64], [6.061, 2.541, 20.842], [7.811, 3.655, 21.123], [2.563, 7.794, 20.846], [4.347, 9.301, 18.957], [7.991, 2.603, 17.302], [2.562, 1.071, 22.236], [7.842, 1.163, 18.81], [0.813, 7.46, 22.657], [9.388, 5.773, 13.425], [0.862, 4.532, 15.019], [0.812, 1.174, 18.988], [4.311, 7.945, 15.053], [0.188, 7.05, 12.75], [5.891, 5.14, 18.508], [5.576, 4.472, 15.206], [6.558, 1.094, 16.656], [3.269, 7.354, 13.521], [7.855, 8.354, 15.055], [1.327, 4.714, 10.062], [9.599, 6.494, 16.55]]}, "structure_after_r2SCAN": {"cell_angstrom": [10.5, 10.5, 28.0], "elements": "O Si Si O Si Si O O O O O O O O Si Si O Si O O Si O Si O O O O O O O O O Si Si Si Si O Si O O O O O O O O O Si Si Si O O Si O Si Si Si O O Si O Si O O O O O O O O Si O O O O Hf O Hf Hf O O Hf O O Hf O O O O O O O O O Hf O O O O Hf Hf O Hf Hf Hf O O Hf O Hf O O Hf Hf Hf O Hf O Hf Hf O Hf O O O O O O O O O O O O Hf O O Hf O O Hf Hf O O O O O O Zr Zr Zr O Zr O O O", "tags": "001111010100100111101010100001111000001110011111100001000101111000001001212112212111211222221112121212211222212222211212111111122121111222211212111111111111", "positions_angstrom": [[3.792, 8.636, 7.729], [7.759, 6.128, 5.996], [9.996, 1.212, 9.57], [7.627, 0.586, 12.732], [0.379, 8.637, 9.116], [3.19, 9.062, 10.589], [2.529, 9.743, 5.8], [3.92, 5.277, 9.934], [0.84, 8.974, 7.604], [9.822, 7.361, 9.136], [9.82, 1.981, 8.132], [0.315, 0.647, 6.112], [1.712, 8.351, 10.109], [5.934, 2.507, 5.706], [5.158, 8.145, 8.471], [7.481, 1.519, 11.441], [6.664, 5.514, 10.772], [3.18, 1.224, 9.08], [8.578, 4.334, 15.186], [5.305, 6.587, 8.088], [3.158, 5.26, 15.399], [7.894, 6.068, 7.607], [2.663, 5.195, 11.01], [7.062, 10.428, 5.66], [6.6, 3.313, 9.37], [6.581, 5.103, 5.548], [7.075, 1.338, 7.858], [5.059, 8.904, 5.423], [7.426, 7.683, 5.587], [4.625, 8.491, 9.982], [3.101, 8.9, 12.199], [6.152, 1.133, 10.548], [7.457, 4.175, 10.422], [0.003, 4.905, 6.135], [1.467, 10.311, 6.885], [2.9, 5.617, 5.929], [6.392, 8.9, 7.728], [5.436, 4.038, 6.014], [2.584, 3.714, 11.798], [7.788, 7.88, 11.748], [8.621, 1.227, 10.35], [0.161, 3.307, 5.982], [8.515, 2.015, 5.809], [2.486, 6.387, 12.07], [7.062, 5.791, 13.308], [0.509, 2.095, 10.518], [2.794, 2.702, 9.506], [6.721, 6.629, 11.974], [6.08, 1.795, 9.051], [7.073, 1.446, 6.24], [10.377, 5.223, 7.734], [4.625, 1.343, 8.438], [3.629, 8.592, 6.094], [8.81, 4.798, 9.756], [6.535, 8.962, 6.089], [9.963, 1.967, 6.512], [4.356, 5.309, 8.353], [3.23, 6.653, 16.338], [9.2, 5.596, 5.414], [1.652, 3.222, 10.514], [3.094, 0.136, 10.258], [6.041, 2.406, 16.436], [10.331, 10.114, 9.559], [1.372, 5.433, 5.461], [4.016, 4.548, 5.342], [2.956, 5.472, 7.555], [5.168, 4.098, 7.629], [2.117, 0.875, 7.959], [5.219, 7.213, 12.112], [3.246, 7.139, 5.522], [9.157, 5.873, 8.587], [7.62, 3.15, 11.705], [5.178, 7.902, 22.352], [5.546, 3.014, 15.046], [1.68, 10.716, 22.308], [5.231, 8.232, 16.789], [5.081, 6.9, 18.348], [1.68, 4.097, 20.818], [5.18, 9.348, 20.83], [8.764, 9.563, 18.611], [6.932, 5.512, 20.336], [3.444, 5.601, 18.28], [2.931, 1.44, 16.533], [4.373, 5.521, 14.366], [5.179, 4.096, 20.82], [6.958, 9.247, 16.876], [1.88, 7.999, 14.457], [6.932, 10.761, 20.346], [1.679, 5.462, 22.293], [8.677, 10.716, 22.307], [8.682, 5.463, 22.293], [3.43, 5.51, 20.337], [8.592, 6.792, 18.072], [10.566, 4.3, 16.801], [3.397, 10.854, 18.118], [8.677, 2.658, 22.348], [1.609, 6.882, 18.271], [8.677, 7.903, 22.351], [5.315, 1.571, 17.638], [6.928, 6.758, 21.923], [8.464, 9.26, 13.01], [5.177, 2.656, 22.351], [1.68, 9.35, 20.833], [1.695, 8.242, 16.744], [7.027, 10.809, 18.192], [3.43, 2.982, 20.535], [10.43, 8.235, 20.541], [8.679, 9.349, 20.832], [10.428, 10.762, 20.351], [8.815, 8.355, 16.732], [6.928, 8.235, 20.54], [3.429, 10.763, 20.348], [10.429, 6.757, 21.923], [10.428, 1.515, 21.932], [3.429, 6.758, 21.923], [1.69, 9.579, 18.592], [10.392, 5.734, 18.233], [1.679, 2.658, 22.347], [10.474, 0.405, 18.241], [6.929, 1.511, 21.93], [8.727, 4.327, 18.642], [10.304, 5.406, 14.87], [3.446, 9.243, 16.809], [6.472, 6.363, 16.299], [6.8, 3.806, 17.012], [5.082, 4.416, 18.764], [10.318, 9.348, 12.427], [10.428, 2.983, 20.537], [5.183, 10.714, 22.304], [10.521, 9.456, 16.697], [5.18, 5.462, 22.293], [3.361, 4.222, 16.65], [1.742, 4.337, 18.71], [10.501, 1.795, 16.684], [1.727, 2.843, 17.148], [10.43, 5.51, 20.335], [6.927, 2.983, 20.536], [8.678, 4.097, 20.818], [3.43, 8.236, 20.54], [5.2, 9.72, 18.662], [8.858, 3.004, 17.015], [3.429, 1.513, 21.93], [8.701, 1.59, 18.507], [1.679, 7.902, 22.352], [10.244, 6.369, 13.2], [1.735, 4.878, 14.765], [1.669, 1.614, 18.702], [5.149, 8.418, 14.808], [1.0, 7.813, 12.656], [6.763, 5.539, 18.214], [6.508, 4.852, 14.908], [7.419, 1.503, 16.344], [3.916, 7.585, 13.596], [8.51, 8.519, 14.797], [1.312, 4.79, 10.133], [10.406, 6.864, 16.271]]}, "run_times": ["melt and quench of 2 cells with the learned potential PET-MAD, 64 runs (156 atoms): 1,876 to 5,556 s each on 4 vCPUs (AMD EPYC, Intel Xeon).", "r²SCAN relaxation, 128 runs (156 atoms): 100 to 693 s each on 16 vCPUs (AMD EPYC, Intel Xeon).", "HSE06 single point, 4 runs (156 atoms): 367 to 879 s each on 16 vCPUs (AMD EPYC, Intel Xeon)."]}